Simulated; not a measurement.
{"series": "Tl on Zn in InGaZnO₄", "what_changes": "the dopant's concentration, and with it the shape of its ordered array", "about": "These values are gathered from the members' own records, and the series may have further members that aren't given here. A pair of members is compared in the methods that have both. The methods disagree on it if two put it in opposite orders, each by more than any stated margin, and it's otherwise too close to tell if one is within that margin. Signs are counted likewise. A percentage is null where the mean size is within the margin. Agreement between methods doesn't show that they're right.", "quantities": [{"quantity": "free electrons for each dopant, with holes negative", "methods_and_checks": ["Plane-wave PAW calculations in VASP 6.6.1 (our patched build) of ordered supercells with the undoped lattice, on r²SCAN's structures (with rVV10 in a layered host), with no spin–orbit coupling. Our own script unfolds their bands onto the host's."], "members": [{"member": "6.25% of the Zn sites (7.7×10²⁰ cm⁻³)", "note": "In TASK its carriers are neither clearly free nor clearly bound. In r²SCAN and LAK its effect on the Fermi level is uncertain. In r²SCAN and LAK it mixes so much with the band that its mass is rough.", "r²SCAN": 1.0, "LAK": 1.0}, {"member": "11.1% of the Zn sites (1.4×10²¹ cm⁻³)", "note": "In TASK it has a moment. In TASK its carriers are neither clearly free nor clearly bound. In TASK a band edge isn't well defined.", "HSE06": 1.0, "r²SCAN": 1.0, "LAK": 1.0}, {"member": "25% of the Zn sites (3.1×10²¹ cm⁻³)", "note": "In HSE06 it has a moment. In HSE06, r²SCAN, TASK and LAK its carriers are neither clearly free nor clearly bound. In HSE06, TASK and LAK a band edge isn't well defined."}], "agreement": {"margin": 0.15, "all methods": {"on_each_member's_sign": {"agree": 2, "disagree": 0}, "on_each_pair's_order": {"agree": 0, "disagree": 0, "too_close_to_tell": 1}}, "LAK against r²SCAN": {"on_each_member's_sign": {"agree": 2, "disagree": 0}, "on_each_pair's_order": {"agree": 0, "disagree": 0, "too_close_to_tell": 1}, "mean_difference": 0.0, "mean_absolute_difference_as_percent_of_the_mean_size": 0.0, "mean_absolute_difference_in_changes_between_members_as_percent_of_their_mean_size": null}}}, {"quantity": "the change in the gap between the host's band edges, at the undoped lattice, in eV", "methods_and_checks": ["Plane-wave PAW calculations in VASP 6.6.1 (our patched build) of ordered supercells with the undoped lattice, on r²SCAN's structures (with rVV10 in a layered host), with no spin–orbit coupling. Our own script unfolds their bands onto the host's. None of these functionals has the carriers' dynamical screening, which narrows a real doped crystal's gap, and only the hybrid has part of their exchange. The gap's narrowing by carriers missed our check: for Si in β-Ga₂O₃ and Zn in GaAs, HSE06 gave only about 12% of that inferred from measurements, and the meta-GGAs about 5%. For 11 isovalent dopants in tetrahedral hosts and In₂O₃, HSE06's change of gap, with the lattice free, always had the measured sign, and a median error of 0.02 eV, or 18% (15 to 34% in the meta-GGAs). It missed our check on the differences between one host's dopants. The array's shape matters. For 147 dopants in two shapes of cell, scaled to one concentration, r²SCAN's change of gap differed by a median of 0.012 eV (28% of it), and for one in ten by over 0.04 eV, or more than its own size. The edges are the host's own, at 0.33 of the way from Γ to Z and at Γ, and each is the mean of any states that the dopant splits, at one k-point of the cell. Its own states, a split-off one or another valley may lie further into the gap."], "members": [{"member": "6.25% of the Zn sites (7.7×10²⁰ cm⁻³)", "note": "In TASK its carriers are neither clearly free nor clearly bound. In r²SCAN and LAK its effect on the Fermi level is uncertain. In r²SCAN and LAK it mixes so much with the band that its mass is rough.", "r²SCAN": -0.13, "TASK": -0.243, "LAK": -0.14}, {"member": "11.1% of the Zn sites (1.4×10²¹ cm⁻³)", "note": "In TASK it has a moment. In TASK its carriers are neither clearly free nor clearly bound. In TASK a band edge isn't well defined.", "HSE06": -0.349, "r²SCAN": -0.195, "LAK": -0.212}, {"member": "25% of the Zn sites (3.1×10²¹ cm⁻³)", "note": "In HSE06 it has a moment. In HSE06, r²SCAN, TASK and LAK its carriers are neither clearly free nor clearly bound. In HSE06, TASK and LAK a band edge isn't well defined.", "r²SCAN": -0.324}], "agreement": {"margin": 0.01, "all methods": {"on_each_member's_sign": {"agree": 2, "disagree": 0}, "on_each_pair's_order": {"agree": 1, "disagree": 0}}, "LAK against r²SCAN": {"on_each_member's_sign": {"agree": 2, "disagree": 0}, "on_each_pair's_order": {"agree": 1, "disagree": 0}, "mean_difference": -0.0135, "mean_absolute_difference_as_percent_of_the_mean_size": 8.3, "mean_absolute_difference_in_changes_between_members_as_percent_of_their_mean_size": 10.8}}}, {"quantity": "the change in the gap once the lattice is free, in eV", "methods_and_checks": ["Plane-wave PAW calculations in VASP 6.6.1 (our patched build) of ordered supercells with the undoped lattice, on r²SCAN's structures (with rVV10 in a layered host), with no spin–orbit coupling. Our own script unfolds their bands onto the host's. None of these functionals has the carriers' dynamical screening, which narrows a real doped crystal's gap, and only the hybrid has part of their exchange. The gap's narrowing by carriers missed our check: for Si in β-Ga₂O₃ and Zn in GaAs, HSE06 gave only about 12% of that inferred from measurements, and the meta-GGAs about 5%. For 11 isovalent dopants in tetrahedral hosts and In₂O₃, HSE06's change of gap, with the lattice free, always had the measured sign, and a median error of 0.02 eV, or 18% (15 to 34% in the meta-GGAs). It missed our check on the differences between one host's dopants. The array's shape matters. For 147 dopants in two shapes of cell, scaled to one concentration, r²SCAN's change of gap differed by a median of 0.012 eV (28% of it), and for one in ten by over 0.04 eV, or more than its own size. The edges are the host's own, at 0.33 of the way from Γ to Z and at Γ, and each is the mean of any states that the dopant splits, at one k-point of the cell. Its own states, a split-off one or another valley may lie further into the gap. To that is added the undoped host's change of gap, in r²SCAN, under the strain that would free the doped cell."], "members": [{"member": "6.25% of the Zn sites (7.7×10²⁰ cm⁻³)", "note": "In TASK its carriers are neither clearly free nor clearly bound. In r²SCAN and LAK its effect on the Fermi level is uncertain. In r²SCAN and LAK it mixes so much with the band that its mass is rough.", "r²SCAN": -0.176, "TASK": -0.289, "LAK": -0.186}, {"member": "11.1% of the Zn sites (1.4×10²¹ cm⁻³)", "note": "In TASK it has a moment. In TASK its carriers are neither clearly free nor clearly bound. In TASK a band edge isn't well defined.", "HSE06": -0.431, "r²SCAN": -0.277, "LAK": -0.294}, {"member": "25% of the Zn sites (3.1×10²¹ cm⁻³)", "note": "In HSE06 it has a moment. In HSE06, r²SCAN, TASK and LAK its carriers are neither clearly free nor clearly bound. In HSE06, TASK and LAK a band edge isn't well defined.", "r²SCAN": -0.513}], "agreement": {"margin": 0.01, "all methods": {"on_each_member's_sign": {"agree": 2, "disagree": 0}, "on_each_pair's_order": {"agree": 1, "disagree": 0}}, "LAK against r²SCAN": {"on_each_member's_sign": {"agree": 2, "disagree": 0}, "on_each_pair's_order": {"agree": 1, "disagree": 0}, "mean_difference": -0.0135, "mean_absolute_difference_as_percent_of_the_mean_size": 6.0, "mean_absolute_difference_in_changes_between_members_as_percent_of_their_mean_size": 6.9}}}, {"quantity": "the lattice's mean linear strain over the dopants' density, in Å³", "methods_and_checks": ["r²SCAN in VASP 6.6.1 (our patched build): the stress of an ordered supercell, relaxed at the undoped lattice, over the host's stiffness. Against measured lattices, for 17 dopants in Si, Ge, diamond, GaAs, GaSb and two oxides, the median error in the strain over the dopants' density was 0.25 Å³, or 9%, with every sign right, which passed our check. In those oxides, Nb's in SrTiO₃ was 1% too large, and Sn's in In₂O₃ 37% too small. It has no layered host."], "members": [{"member": "6.25% of the Zn sites (7.7×10²⁰ cm⁻³)", "note": "In TASK its carriers are neither clearly free nor clearly bound. In r²SCAN and LAK its effect on the Fermi level is uncertain. In r²SCAN and LAK it mixes so much with the band that its mass is rough.", "r²SCAN": 4.42}, {"member": "11.1% of the Zn sites (1.4×10²¹ cm⁻³)", "note": "In TASK it has a moment. In TASK its carriers are neither clearly free nor clearly bound. In TASK a band edge isn't well defined.", "r²SCAN": 4.37}, {"member": "25% of the Zn sites (3.1×10²¹ cm⁻³)", "note": "In HSE06 it has a moment. In HSE06, r²SCAN, TASK and LAK its carriers are neither clearly free nor clearly bound. In HSE06, TASK and LAK a band edge isn't well defined.", "r²SCAN": 4.37}]}]}